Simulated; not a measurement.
{"formula": "Na8Bi2Se", "space_group": "Immm", "property": "refractive index and optical absorption", "method": {"name": "r²SCAN+rVV10 by independent particles, moved to HSE06's gap, without excitons, local fields, phonons or spin–orbit coupling", "program": "dft", "known_error": "In our test on PbTe, whose gap spin–orbit coupling nearly closes, this method falsely made it a solar cell of 28% efficiency."}, "notes": ["If p, d or f levels of Bi form a band edge, spin–orbit coupling mixes them, which can shrink the spread between polarisations.", "The remaining notes are on the crystal's structure and ground state.", "Without spin–orbit coupling, the gap in r²SCAN+rVV10 of a compound of Pb, Bi or Po can be far wider than the real one, as it is in PbTe and Bi₂Te₃.", "With spin–orbit coupling a gap in r²SCAN+rVV10 is usually too narrow, so it needn't be nearer the real one than the gap without."], "caution": "Some of these results are doubtful; see the notes after them.", "structure": {"cell": {"a": 5.337, "b": 6.979, "c": 16.182}, "sites": [["Na", "4g", 0, 0.2559, 0], ["Na", "4i", 0, 0, 0.2007], ["Na", "8l", 0, 0.2453, 0.3611], ["Bi", "4j", 0.5, 0, 0.3251], ["Se", "2b", 0, 0.5, 0.5]], "relaxed_in": "r²SCAN+rVV10", "starting_structure": "a calculated one from the Alexandria database"}, "values": {"refractive_index_at_long_wavelengths": 2.94, "electronic_permittivity": 8.63, "refractive_index_at_589_nm": 3.41, "refractive_index_at_589_nm_by_polarisation": {"along a": 3.41, "along b": 3.55, "along c": 3.27}, "birefringence_at_long_wavelengths": 0.188, "birefringence_at_589_nm": 0.283, "abbe_number": null, "onset_of_direct_absorption_at_1_per_μm_eV": 0.64, "onset_above_band_gap_eV": 0.34, "onset_of_direct_absorption_at_10_per_μm_eV": 1.96, "direct_absorption_at_589_nm_per_μm": 13, "efficiency_of_an_ideal_solar_cell_0.5_μm_thick_by_direct_absorption_percent": 4.3}, "ground_state": {"method": "r²SCAN+rVV10", "program": "dft", "energy_above_hull_meV_per_atom": 31, "magnetic_order": "none"}, "notes_on_the_results": {"notes": ["Spin–orbit coupling takes much of HSE06's gap, so this spectrum, which lacks it, may be far from the real one.", "Every transition is moved up by 0.02 eV, which makes the least direct gap 0.35 eV, as in HSE06. The band gap in HSE06 is 0.30 eV, and without phonons nothing is absorbed between the two.", "The transition across r²SCAN+rVV10's least direct gap, at Γ, is allowed: its Kane energy 2|p|²/m is 1.72 eV, as a mean over polarisations (5.2 along a, 0.00 along b and 0.00 along c).", "Some polarisation reaches 1 per μm at 0.41 eV, and at 0.95 eV all of them do, a spread of 0.54 eV. By axis, it is first reached at 0.41 eV along a, 0.65 eV along b and 0.95 eV along c.", "Up to 7 eV, the mean ε₂, smoothed by 0.1 eV, has peaks of 12 at 3.0 eV and 7.8 at 4.5 eV.", "Light of 589 nm lies above the direct gap, so the index there is the real part of a complex one, which we haven't tested and which can change fast with the wavelength. The mean index rises by 0.0940 from 656 to 486 nm, for an Abbe number of 25.7, which doesn't count, since the crystal absorbs at or near those wavelengths.", "Sunlight (AM1.5G) offers 69.0 mA/cm² above the band gap of 0.30 eV, of which a film 500 nm thick on a mirror, with no reflection at its front, absorbs 61.6 by direct transitions. With only the radiative loss of a perfect absorber with that gap, a film's efficiency would be 4.3%.", "Spin–orbit coupling, which is left out, leaves little or no band gap, and may move the onsets too. A solar cell's efficiency could be far from this one.", "The onsets share the error of HSE06's gap. In our tests on 27 semiconductors to which it gave under 1 eV, HSE06 missed the measured gap by 0.2 eV on average."]}, "run_times": {"this_property": ["HSE06 single point with band energies, 3 runs (11 atoms, 48 k-points): from 21 s (bands at 4 k-points) to 34 s (bands at 2 k-points) on 16 vCPUs (AMD EPYC), summing to 81 s.", "r²SCAN+rVV10 single point with independent-particle optics (11 atoms, 135 k-points, 114 bands, k·p interpolation between the k-points): 92 s on 4 vCPUs (Intel Xeon).", "r²SCAN+rVV10 single point with independent-particle optics (11 atoms, 135 k-points, 1 k-point for the optics, 15 empty bands): 45 s on 4 vCPUs (Intel Xeon).", "Together these used 31 vCPU-minutes."]}}